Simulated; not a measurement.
{"formula": "Y3PdGa3", "space_group": "C2/m", "property": "optical response and colour of a metal", "method": {"name": "r²SCAN", "program": "dft", "known_error": "In our tests on 21 metals, its reflectance near 633 nm missed the measured one by 4 percentage points in the median, but by 19 to 28 in copper, TiN and AuAl₂, and in an earlier test by 38 in VN."}, "notes": ["The spectrum is that of independent particles, without local fields or spin–orbit coupling. The free electrons' damping isn't calculated, but taken as 0.1 eV. The transitions between bands are smeared by 0.1 eV, and their lifetimes, which would smooth peaks and dips, are left out.", "A reflectance is a flat surface's at normal incidence, and the colour is that of its mirror reflection in daylight. They and ε are means over polarisations. The film is free-standing and has that mean ε, and the sunlight is AM1.5G. The sphere is far smaller than the wavelength, and a value for a range is a mean over photon energy.", "The lowest plasmon is taken as the first energy at which ε₁ rises through zero with an ε₂ under 2, or under 5 if that zero is sharp. The strongest peak of energy loss can lie far higher. Over 8 eV ε₁ often grazes zero, so the plasmon can be many eV wide, and another zero could have counted. Its energy hasn't been tested against measurement."], "structure": {"cell": {"a": 10.683, "b": 4.329, "c": 14.279, "beta": 110.02}, "sites": [["Y", "4i", 0.0357, 0, 0.3822], ["Y", "4i", 0.1045, 0, 0.9246], ["Y", "4i", 0.2402, 0, 0.2314], ["Pd", "4i", 0.2528, 0, 0.6081], ["Ga", "4i", 0.3668, 0, 0.4595], ["Ga", "4i", 0.3912, 0, 0.9238], ["Ga", "4i", 0.4701, 0, 0.7702]], "relaxed_in": "r²SCAN", "starting_structure": "a calculated one from the Alexandria database"}, "values": {"unscreened_plasma_energy_of_free_electrons_eV": 2.6, "least_unscreened_plasma_energy_over_polarisations_eV": 1.6, "polarisation_of_plasmon_and_onset": "in the direction in which the crystal conducts best", "lowest_plasmon_eV": 13.4, "interband_onset_eV": null, "reflectance_percent": {"450 nm": 37, "550 nm": 48, "633 nm": 51, "650 nm": 53}, "permittivity_at_633_nm": {"ε1": -2.8, "ε2": 13}, "interband_ε2": {"0.5 eV": 52, "0.75 eV": 47, "1 eV": 38, "1.25 eV": 27, "1.5 eV": 20, "2 eV": 12, "3 eV": 8.2, "5 eV": 8.8}, "plasmonic_quality_−ε1/ε2_at_633_nm": 0.22, "colour_CIELAB": {"L*": 75, "a*": -2, "b*": 11, "C*": 11}, "sunlight_absorbed_by_an_opaque_piece_percent": 46, "daylight_through_a_10_nm_film_percent": 37, "width_of_hyperbolic_range_eV": 0.0, "absorption_of_a_small_sphere_in_water_um2_per_um3": {"400 to 700 nm": 23, "700 to 1350 nm": 6.4}, "mean_interband_ε2_from_800_to_2500_nm": 36}, "ground_state": {"method": "r²SCAN", "program": "dft", "energy_above_hull_meV_per_atom": 16, "magnetic_order": "none"}, "notes_on_the_results": {"notes": ["The free electrons' plasma energy is 2.60 eV (3.6 along b, 2.2 at 3° from a and 1.6 nearly perpendicular to the ab plane). The plasmon is given for light polarised in the direction in which the crystal conducts best. That polarisation's ε₁ first rises through zero at 2.73 eV, but with an ε₂ of 7.4 that is too damped to count as a plasmon. The lowest zero that is sharp, or has little loss, is the plasmon at 13.40 eV.", "For light polarised in the direction in which the crystal conducts best, the ε₂ of the transitions between bands is already over 1 at 0.3 eV, the lowest energy that is looked at, so no onset is given. A clear window, in which it stays under 1 just above the plasmon, is looked for only where the plasmon lies under 5 eV.", "At 633 nm, depending on the polarisation, the reflectance runs from 48 to 55%, a contrast of 8 points by the unrounded values.", "The absorption of a small sphere of it in water has no strong, clear peak between 0.5 and 5 eV, but rises to 50 μm² per μm³ by 5 eV. The sphere's plasmon needs ε₁ near −3.5 and a small ε₂.", "From 0.3 eV, the lowest energy that is looked at, to 0.99 eV, ε₁ is negative for one polarisation and positive for another, and that is the widest of several such stretches. But to count as hyperbolic it has to be larger in size than ε₂ in both, and no such range is 0.05 eV wide. Within that stretch it comes nearest at 0.44 eV, where ε is −43 + 56i along b and 31 + 61i at 10° from c."]}, "run_times": {"this_property": ["r²SCAN single point with independent-particle optics (14 atoms, 225 k-points, 220 bands, k·p interpolation between the k-points): 1.7 min on 16 vCPUs (AMD EPYC)."]}}